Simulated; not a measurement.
{"film": "Mo3Si", "face": "Mo₃Si(110)", "precursor": "MoH2Cp2", "co_reactants": ["SiH3N(CH3)2"], "abbreviations": {"CpH": "cyclopentadiene, C5H6", "Cp": "cyclopentadienyl, C5H5"}, "about": "A calculated cycle of thermal atomic layer deposition (ALD), in growth on one face of the film itself, so it says nothing of nucleation on another material. Its values are calculated, and use a measurement only where they say so. The precursor and the process may never have been tried, and volatility wasn't calculated. * marks an adsorbed species, (g) a gas and (s) a solid. Formulas show which atoms are joined, and no multiple bonds.", "caveat": "In rev-vdW-DF2's tests of this slab with Cl, CO and an adatom, a finer k-mesh than the energies' moved an energy of adsorption by up to 0.008 eV (0.5%), a wider cell (where the site was the same) by 0.005 eV (0.3%), and more held layers by 0.05 eV (3.1%), where the percentages are of those energies' mean size.", "series": ["Thermal ALD on Mo₃Si(110) with SiH3N(CH3)2, in which the metal's precursor changes", "Thermal ALD on Mo₃Si(110) from MoH2Cp2, in which the co-reactant changes", "Thermal ALD from MoH2Cp2 and SiH3N(CH3)2, in which the film or its face changes"], "conditions": "MoH2Cp2 at 10 Pa for 2 s, then SiH3N(CH3)2 at 100 Pa for 10 s, each followed by 5 s in vacuum.", "method": {"slab": "The slab was cut from the crystal at rev-vdW-DF2's lattice (a = 4.891 Å), and is 6.7 Å thick, with its lowest 44% of atoms held and Si outermost. In rev-vdW-DF2 it had the lowest surface energy of 15 endings of 5 low-index faces that aren't polar, each in its smallest cell, at chemical potentials midway between those of the film's equilibria with its two neighbouring solids.", "dft": "Plane-wave PAW DFT in our DFT code. Each adsorbed fragment and each step was calculated alone on a slab about 11 to 14 Å wide. Learned potentials proposed poses and paths, and rev-vdW-DF2 gave the structures and the adsorbates' harmonic vibrations. r²SCAN+rVV10, optB88-vdW and RPBE are single points on those. optB88-vdW is close kin to rev-vdW-DF2, so their agreement shows little. RPBE has no dispersion, and can leave a molecule unbound on those structures, which acts as a false barrier to its landing, so its kinetics means little for bulky precursors.", "network": "The steps were listed by rule: the loss of each ligand, the scissions of small fragments, chosen transfers of H and of ligands, and the ways to volatile products. A step outside that list may be faster. A metal complex or silane that any of our cycles doses is taken only in the pose in which it lands, even where a step makes it on the face. Some have a form that is lower by 0.2 to about 2 eV, so such a step can be far too slow. A larger ligand breaks down only by the one or two routes that a rough search with the learned potential PET-MAD found easiest, and takes H in one order. That choice matters: for one Ru precursor, adding other cycles' carbon fragments cut the growth 7 to 600 times, and the precursor's own deposition thousands of times.", "rates": "Harmonic transition-state theory, on the adsorbates' own modes less a saddle's lowest, with those under 50 cm⁻¹ raised to that, and ideal gases with their full entropy. There's no tunnelling, and equivalent paths count once. Diffusion and a molecule's landing in its adsorbed state are assumed to have no barrier. An atom joins or leaves a solid, with no barrier, as a bare adatom. On a flat face a lone one usually lies well above the solid, so the last ligand may leave more easily at a real step or island. A metal atom can also do so with one of the face's O, as at a kink, and in a further run with one halogen. Either can give etching, which may or may not be real. Where DFT's layers of a compound film's own elements, or of Al or Zn, gather into islands, atoms also pass straight between those and the solids, which can speed etching as well as growth, though a step's values are a lone adatom's. Other atoms first have to leave theirs.", "simulation": "Our own mean-field rate equations, with 15 sites a nm² and nothing fitted to measurements, ran from the clean face for up to 100 cycles. Residues can go on building up for thousands, so even a growth that isn't marked as still changing may later fall, or stop. By-products never return, one with a metal, Si or B but no C or H leaves no faster than its vapour pressure in that functional allows (where it isn't also a reactant, and the calculated solids and 100 Pa of O2 can make it up; RPBE's is often many powers of ten above the others', and can give false etching), and the face keeps its structure. In a cycle, residues stay on top and block the face, and a solid that their chemical potentials favour is only noted. The precursor was also run by itself, on the steps that all its cycles on this face share, and once more with its metal's carbides, nitrides, oxides and phosphides free to grow and one atomic layer of the film within reach. Any carbon of its own can also become graphite, with no barrier, in a third such run, and in no other. In those three its own O, and its N except on a nitride, are crowded as its other fragments are. No other solid has a surface of its own, so the model can miss the growth of an oxide that ends a real window. The cycles ended sooner only where they repeated exactly, or were very slow to integrate. Any others are marked as still changing if their deposit varied by over 5% plus 0.005 atoms a nm² in the last 30, unless they swing. A swing's mean can depend on the time steps. The metal and each calculated compound of the film's two elements can grow, with no barrier to nucleation or to mixing, though a bare metal atom reaches a compound only through its pure solid, and one atomic layer of the earlier film can react in each cycle, or in the whole of a reactant's run by itself. Many windows rest on that depth. Si or B that nothing takes up stays adsorbed, so its dose limits itself by assumption. Bare foreign adatoms that are under 1e-20 a site name no solid, unless the face also holds islands of them, or bare carbon chains.", "crowding": "A fragment's binding weakens as in DFT's layers of it, or of one with the same two or more atoms other than H, and steeply beyond the densest, which a small cell can make too sharp for a large ligand. Any other, and NH3, is raised by the layer's spreading pressure times its van der Waals footprint, and if it's volatile by at most its binding. Any attraction in DFT's layers is left out, unless single atoms gather into islands. A gas with a calculated vapour pressure counts as volatile above 1e-4 Pa, a sharp switch that can itself start or stop the growth. Only this cycle's own layers lend their curves, so another cycle on this face may crowd the same fragment differently. A molecule that may lie on top of the layer takes almost no room, so one that evaporates slowly can pile up past a layer. A metal complex's saddle is raised as its reactants are, and any other by the mean of its two sides. There are no hydrogen bonds between unlike species, so NH3 and H2O are hindered too much. In 5678 of our rev-vdW-DF2 calculations of a fragment or a saddle in a layer of another, made after this rule was chosen, the mean rise was 0.52 eV, and 0.80 eV by this rule, whose mean error was 0.50 eV (77% of the rises' mean size). 40% of those layers were of O, CO, Cl or F, and 75% on pure metals. A full layer can jam, since a step's products need their whole size in it, which can give a false lack of growth. Growth can be very sensitive to those sizes: making one residue 7% smaller cut one cycle's a hundredfold, and giving fragments that differ only in H their own sizes, in place of one, moved some onsets by over 200 K, in several functionals alike. The model also assumes that H crowds only H, that bare metal atoms crowd only each other, that a co-reactant's own O, N, halogen, Si, B, Al or Zn species crowd only each other (but for O beside a halide or oxide precursor), and that all the rest crowd each other. In DFT's layers those groups do crowd each other. The assumption stands in for a real layer's defects and for reactions on top of it, so the groups' amounts can add up to more than a real face holds. One further run has a single group. Where a layer was calculated in two cells, and its lone fragment binds more strongly in the wider one than in the narrower, that gain is left out, as is any smaller repulsion."}, "checks_against_measurements": ["This model missed our pass mark against published processes (70% of each outcome right, and temperatures within 50 K, better than guessing their median and 75% in order). So did an earlier version, whose cases guided its changes. It ran at its own doses, on flat faces, and is fitted to no case, but wasn't built blind to any. Growth counted, self-limited or not, at any temperature that the paper tried, unless one foreign solid stayed favoured. The figures are rev-vdW-DF2's. Its new cases are too few for a pass. Of 6 processes that grew the metal, it grew it in 3, but all of those are just old cases with one more dose. In 6 that grew an oxide or a nitride, it grew no metal, but nothing else either. For 7 precursors, its temperatures of decomposition were a mean 219 K from the published ones (42% of the absolute temperature; +162 K with its sign), or 120 K (23%; +40 K) if their carbon can become graphite, against 85 K for guessing their median. Many of the published ones are only upper bounds, and one is disputed. On the old cases, which are no test of the changes, it grew the metal in 19 of the 24 that did (RPBE in 4, and rev-vdW-DF2 in 2 if every adsorbate crowds every other), and wrongly in 3 of the 11 that didn't. It was off by 78 K (16%; +58 K) in 18 lowest reported temperatures of growth, against 47 K for guessing, and by 267 K (50%; +255 K) in 8 of decomposition, or 126 K (24%; +37 K) with graphite, against 86 K. Temperatures outside 50 to 650 °C count as those ends, and without graphite 9 of the 15 precursors didn't decompose below 650 °C. Most of the processes that grew the metal burn the ligands of Ru, Rh or Ir, and none confirms the model's growth from a chloride, or of a silicide or an aluminide.", "Against the tabulated enthalpies of 26 whole reactions of 12 precursors (halides, carbonyls and RuO₄), for each molecule of precursor, the mean absolute error was 1.57 eV (47% of the mean size) in rev-vdW-DF2, 1.59 (47%) in r²SCAN+rVV10, 1.94 (57%) in optB88-vdW and 1.76 (52%) in RPBE. Every one was too far uphill in every method, so the methods' spread doesn't show this error. VASP repeated three of them in all but RPBE, and was a further 0.05 to 0.36 eV uphill (2% to 13% of the error). In rev-vdW-DF2, 93 differences between them of over 0.3 eV (5.1 on average) were 15% off, and 95% had the right sign. So rev-vdW-DF2 missed our pass mark (0.5 eV and 15%). For 3 that burn two precursors' ligands, the mean absolute error was 5.53 eV (8.9% of the mean size) in rev-vdW-DF2, 4.46 (7.1%) in r²SCAN+rVV10, 5.67 (9.1%) in optB88-vdW and 4.88 (7.8%) in RPBE. So rev-vdW-DF2 missed our pass mark (the same).", "Against 15 barriers of small molecules on Ru, Rh, Ir and NiAl, derived from measurements (three are those of functionals that match molecular beams, one of them RPBE), the mean absolute error was 0.41 eV (46% of the mean size) in rev-vdW-DF2, 0.50 (55%) in r²SCAN+rVV10, 0.35 (39%) in optB88-vdW and 0.16 (18%) in RPBE. On average rev-vdW-DF2 put the 7 from the gas 0.56 eV (77%) too low, the 5 splittings on the surface 0.29 eV (31%) too low and the 3 recombinations 0.28 eV (22%) too high. In rev-vdW-DF2, 29 differences between them of over 0.2 eV (0.87 on average) were 58% off, and 86% had the right sign. So rev-vdW-DF2 missed our pass mark (0.2 eV and 25%, with differences under 50% off and 85% right in sign). RPBE met it. Trends between faces are barely tested. No measured case had a halogen, a precursor or a large ligand, or was on Mo or a silicide.", "Against 9 binding energies of H, O and small molecules on Ru, Rh and Ir, derived from measurements, the mean absolute error was 0.33 eV (29% of the mean size) in rev-vdW-DF2, 0.49 (43%) in r²SCAN+rVV10, 0.33 (29%) in optB88-vdW and 0.29 (25%) in RPBE. In rev-vdW-DF2, all of them were too strong. RPBE's error is mostly that of NH₃ and two alkanes, which it binds too weakly or not at all. In rev-vdW-DF2, 7 differences between them of over 0.2 eV (0.61 on average) were 25% off, and 100% had the right sign. So rev-vdW-DF2 missed our pass mark (0.2 eV and 25%, with differences under 50% off and 85% right in sign). Trends between faces are barely tested. No measured case had a halogen, a precursor or a large ligand, or was on Mo or a compound."], "this_network": {"fragments": 87, "steps": {"with a saddle": 130, "with an estimated top": 2}, "layers": 17}, "how_steps_are_given": "Each functional's list is the reaction energy and the barrier (electronic, in eV), and log10 of the rate constant per second at 200, 300 and 400 °C. All are for the bare face, and count from reactants that lie apart, so crowding changes them. A rate is the constant times each reactant's coverage, and a landing's is for one site at its dose's pressure. The bonds and the prefactor are rev-vdW-DF2's, and the prefactor goes with the electronic barrier at 300 °C. The lists of fastest steps rank only scissions, chosen transfers and desorption, and not additions or most other reverse steps, which may be faster.", "cycle": {"simulation": "rev-vdW-DF2's at 400 °C", "outcome": "no growth of Mo3Si, with solid C favoured", "route": "A closed route for one unit of film, which doesn't run at any useful rate. It's pieced together from the commonest steps in any of that simulation's cycles, with a preference for taking up a co-reactant and for ordinary by-products.", "net": {"reaction": "3 MoH2Cp2(g) + SiH3N(CH3)2(g) → Mo3Si(s) + 6 CpH(g) + CH3NCH2(g) + 2 H2(g)", "electronic energy, and free energy at 200, 300 and 400 °C with each gas at 1 bar, in eV": {"rev-vdW-DF2": [0.67, -3.07, -3.85, -4.6], "r²SCAN+rVV10": [1.14, -2.6, -3.38, -4.13], "optB88-vdW": [0.78, -2.96, -3.74, -4.49], "RPBE": [-0.41, -4.15, -4.93, -5.69]}, "agreement": "The functionals agree on the sign at 300 °C, where they differ by up to 1.55 eV, or 39% of its mean size.", "by_other_methods": {"about": "Enthalpy at 298 K, partly from measurement. The gases and the solid's free atoms are in each method, in Gaussians, with rev-vdW-DF2's vibrations. The atoms condense by their elements' measured enthalpies of sublimation (CRC Handbook, 2000), and a compound forms from its elements in rev-vdW-DF2. It has no spin–orbit coupling, whose lowering of a heavy atom would put deposition further downhill. No rate or simulation uses it. Against the tabulated enthalpies of 12 reductions of gaseous halides and oxides by H₂, the mean absolute error was 0.46 eV (20% of the mean size) in ωB97M-V, 0.55 (23%) in ωB97M(2) and 0.35 (15%) in CCSD(T). So ωB97M-V missed our pass mark (0.5 eV and 15%). On the 26 reactions by which the slabs' methods were checked, the mean absolute error was 0.72 eV (21% of the mean size) in ωB97M-V, 0.85 (25%) in ωB97M(2) and 0.32 (9.4%) in CCSD(T). On the 3 that burn ligands, the mean absolute error was 1.68 eV (2.7% of the mean size) in ωB97M-V, 1.68 (2.7%) in ωB97M(2) and 0.32 (2.1%) in CCSD(T) (on the 1 that gave a value). No scored case had Rh or Ir.", "enthalpy_at_25_°C_eV": {"CCSD(T)": -0.32, "ωB97M-V": -1.13, "ωB97M(2)": 0.82}}}, "doses": [{"dose": "MoH2Cp2", "sum": "3 MoH2Cp2(g) + Si* → Mo3Si(s) + 6 CpH(g)", "steps": [{"step": "MoH2Cp2(g) → MoH2Cp2*", "times": "3", "rev-vdW-DF2": [-1.43, 0.0, 3.7, 3.7, 3.7], "r²SCAN+rVV10": [-1.45, 0.0, 3.7, 3.7, 3.7], "optB88-vdW": [-1.45, 0.0, 3.7, 3.7, 3.7], "RPBE": [0.24, 0.24, -3.6, -3.1, -2.7]}, {"step": "MoH2Cp2* → MoH2(Cp)* + (Cp)*", "times": "3", "note": "Its top isn't a converged saddle, but is held where a learned potential's was.", "rev-vdW-DF2": [-1.2, 0.0, 13.0, 13.1, 13.1], "r²SCAN+rVV10": [-1.25, 0.0, 13.0, 13.1, 13.1], "optB88-vdW": [-1.15, 0.0, 13.0, 13.1, 13.1], "RPBE": [-1.25, 0.0, 13.0, 13.1, 13.1], "log10_prefactor": 13.1}, {"step": "MoH2(Cp)* → MoH(Cp)* + H*", "times": "3", "rev-vdW-DF2": [-0.06, 0.14, 11.7, 11.9, 12.1], "r²SCAN+rVV10": [-0.11, 0.16, 11.4, 11.7, 11.9], "optB88-vdW": [-0.02, 0.12, 11.9, 12.1, 12.2], "RPBE": [-0.04, 0.14, 11.7, 11.9, 12.1], "bonds_at_the_saddle": "Mo–H 2.50 Å", "log10_prefactor": 13.1}, {"step": "MoH(Cp)* → Mo(Cp)* + H*", "times": "3", "rev-vdW-DF2": [0.12, 0.38, 9.4, 10.1, 10.6], "r²SCAN+rVV10": [0.14, 0.43, 8.9, 9.7, 10.2], "optB88-vdW": [0.17, 0.36, 9.6, 10.3, 10.7], "RPBE": [0.15, 0.43, 8.9, 9.7, 10.2], "bonds_at_the_saddle": "Mo–H 2.57 Å", "log10_prefactor": 13.5}, {"step": "Mo(Cp)* → Mo(cyclo[CCHCHCHCH])* + H*", "times": "3", "rev-vdW-DF2": [0.55, 1.63, -3.8, -1.0, 0.9], "r²SCAN+rVV10": [0.53, 1.7, -4.6, -1.7, 0.4], "optB88-vdW": [0.63, 1.7, -4.5, -1.6, 0.4], "RPBE": [0.82, 1.82, -5.8, -2.7, -0.5], "bonds_at_the_saddle": "C–H 1.66 Å", "log10_prefactor": 13.3}, {"step": "Mo(cyclo[CCHCHCHCH])* → Mo* + cyclo[CCHCHCHCH]*", "times": "3", "rev-vdW-DF2": [1.59, 2.49, -12.3, -7.7, -4.5], "r²SCAN+rVV10": [1.78, 2.69, -14.4, -9.4, -6.0], "optB88-vdW": [1.55, 2.39, -11.2, -6.8, -3.7], "RPBE": [1.67, 2.42, -11.5, -7.1, -3.9], "bonds_at_the_saddle": "Mo–C 2.82 Å", "log10_prefactor": 14.2}, {"step": "cyclo[CCHCHCHCH]* + H* → (Cp)*", "times": "3", "rev-vdW-DF2": [0.0, 0.95, 3.6, 5.4, 6.6], "r²SCAN+rVV10": [-0.02, 1.01, 3.1, 4.9, 6.2], "optB88-vdW": [-0.1, 0.95, 3.7, 5.4, 6.6], "RPBE": [-0.26, 0.82, 5.0, 6.5, 7.6], "bonds_at_the_saddle": "C–H 1.71 Å", "log10_prefactor": 13.8}, {"step": "(Cp)* + H* → CpH*", "times": "6", "rev-vdW-DF2": [-0.4, 0.39, 8.9, 9.5, 10.0], "r²SCAN+rVV10": [-0.42, 0.48, 7.9, 8.7, 9.3], "optB88-vdW": [-0.37, 0.36, 9.2, 9.8, 10.2], "RPBE": [-0.26, 0.41, 8.6, 9.3, 9.8], "bonds_at_the_saddle": "C–H 1.58 Å", "log10_prefactor": 12.9}, {"step": "CpH* → CpH(g)", "times": "6", "rev-vdW-DF2": [1.32, 1.32, 4.7, 7.1, 8.8], "r²SCAN+rVV10": [1.42, 1.42, 3.7, 6.3, 8.1], "optB88-vdW": [1.23, 1.23, 5.7, 7.9, 9.5], "RPBE": [0.08, 0.08, 13.0, 13.1, 13.1], "log10_prefactor": 18.8}, {"step": "Mo* → Mo(s)", "times": "3", "reaction_energy_eV": {"rev-vdW-DF2": -1.19, "r²SCAN+rVV10": -1.27, "optB88-vdW": -1.19, "RPBE": -1.09}}, {"step": "3 Mo(s) + Si* → Mo3Si(s)", "reaction_energy_eV": {"rev-vdW-DF2": -0.87, "r²SCAN+rVV10": -1.03, "optB88-vdW": -0.8, "RPBE": -0.95}}]}, {"dose": "SiH3N(CH3)2", "sum": "SiH3N(CH3)2(g) → CH3NCH2(g) + 2 H2(g) + Si*", "steps": [{"step": "SiH3N(CH3)2(g) → SiH3N(CH3)2*", "rev-vdW-DF2": [-2.26, 0.0, 5.0, 4.9, 4.9], "r²SCAN+rVV10": [-2.46, 0.0, 5.0, 4.9, 4.9], "optB88-vdW": [-2.1, 0.0, 5.0, 4.9, 4.9], "RPBE": [-1.1, 0.0, 5.0, 4.9, 4.9]}, {"step": "SiH3N(CH3)2* → SiH2N(CH3)2* + H*", "rev-vdW-DF2": [0.24, 0.24, 10.7, 11.2, 11.5], "r²SCAN+rVV10": [0.29, 0.29, 10.2, 10.8, 11.2], "optB88-vdW": [0.26, 0.26, 10.5, 11.0, 11.4], "RPBE": [0.28, 0.28, 10.3, 10.9, 11.3], "bonds_at_the_saddle": "Si–H 2.33 Å", "log10_prefactor": 13.3}, {"step": "SiH2N(CH3)2* → SiHN(CH3)2* + H*", "rev-vdW-DF2": [0.35, 0.35, 9.4, 10.1, 10.6], "r²SCAN+rVV10": [0.38, 0.38, 9.0, 9.8, 10.3], "optB88-vdW": [0.36, 0.36, 9.2, 10.0, 10.5], "RPBE": [0.46, 0.46, 8.2, 9.1, 9.7], "bonds_at_the_saddle": "Si–H 2.53 Å", "log10_prefactor": 13.1}, {"step": "SiHN(CH3)2* → SiN(CH3)2* + H*", "rev-vdW-DF2": [0.27, 0.28, 10.6, 11.1, 11.5], "r²SCAN+rVV10": [0.28, 0.28, 10.5, 11.0, 11.4], "optB88-vdW": [0.44, 0.44, 8.8, 9.6, 10.2], "RPBE": [0.31, 0.31, 10.1, 10.8, 11.2], "bonds_at_the_saddle": "Si–H 2.46 Å", "log10_prefactor": 13.6}, {"step": "SiN(CH3)2* → N(CH3)2* + Si*", "rev-vdW-DF2": [-0.09, 0.21, 11.5, 11.9, 12.1], "r²SCAN+rVV10": [-0.09, 0.24, 11.2, 11.6, 11.9], "optB88-vdW": [-0.08, 0.2, 11.6, 12.0, 12.2], "RPBE": [-0.01, 0.14, 12.3, 12.5, 12.7], "bonds_at_the_saddle": "N–Si 2.77 Å", "log10_prefactor": 13.8}, {"step": "N(CH3)2* → CH3NCH2* + H*", "rev-vdW-DF2": [0.37, 0.94, 4.1, 5.6, 6.6], "r²SCAN+rVV10": [0.41, 1.01, 3.3, 5.0, 6.1], "optB88-vdW": [0.44, 1.02, 3.2, 4.9, 6.1], "RPBE": [0.55, 1.06, 2.8, 4.6, 5.8], "bonds_at_the_saddle": "C–H 1.56 Å", "log10_prefactor": 13.9}, {"step": "CH3NCH2* → CH3NCH2(g)", "rev-vdW-DF2": [1.68, 1.68, 1.1, 4.0, 6.1], "r²SCAN+rVV10": [1.74, 1.74, 0.4, 3.5, 5.6], "optB88-vdW": [1.66, 1.66, 1.2, 4.1, 6.2], "RPBE": [0.68, 0.68, 11.7, 12.8, 13.1], "log10_prefactor": 18.8}, {"step": "2 H* → H2*", "times": "2", "rev-vdW-DF2": [-0.2, 0.04, 13.0, 13.1, 13.1], "r²SCAN+rVV10": [-0.16, 0.1, 13.0, 13.1, 13.1], "optB88-vdW": [-0.27, 0.0, 13.0, 13.1, 13.1], "RPBE": [-0.3, 0.0, 13.0, 13.1, 13.1], "bonds_at_the_saddle": "H–H 1.39 Å", "log10_prefactor": 13.4}, {"step": "H2* → H2(g)", "times": "2", "rev-vdW-DF2": [0.38, 0.38, 11.6, 12.2, 12.5], "r²SCAN+rVV10": [0.45, 0.45, 10.9, 11.5, 12.0], "optB88-vdW": [0.32, 0.32, 12.2, 12.6, 12.9], "RPBE": [0.16, 0.16, 13.0, 13.1, 13.1], "log10_prefactor": 15.5}]}]}, "competing_reactions": {"fastest_steps_of_each_reactant_and_ligand": {"MoH2Cp2*": [{"step": "MoH2Cp2* → MoH2(Cp)* + (Cp)*", "values": "as above"}, {"step": "MoH2Cp2* → MoH2(cyclo[CCHCHCHCH])(Cp)* + H*", "rev-vdW-DF2": [-1.09, 0.2, 12.1, 12.3, 12.5], "r²SCAN+rVV10": [-1.18, 0.2, 12.1, 12.3, 12.5], "optB88-vdW": [-1.03, 0.3, 11.1, 11.5, 11.7], "RPBE": [-0.96, 0.29, 11.1, 11.5, 11.8], "bonds_at_the_saddle": "C–H 1.33 Å", "log10_prefactor": 14.1}, {"step": "MoH2Cp2* + H* → MoHCp2* + H2*", "rev-vdW-DF2": [-0.3, 0.24, 11.3, 11.7, 12.0], "r²SCAN+rVV10": [-0.38, 0.27, 11.0, 11.4, 11.8], "optB88-vdW": [-0.31, 0.22, 11.5, 11.9, 12.1], "RPBE": [-0.35, 0.2, 11.7, 12.0, 12.3], "bonds_at_the_saddle": "Mo–H 2.02 Å, H–H 1.26 Å", "log10_prefactor": 13.8}, {"step": "MoH2Cp2* → MoH2Cp2(g)", "rev-vdW-DF2": [1.43, 1.43, 2.5, 5.2, 7.0], "r²SCAN+rVV10": [1.45, 1.45, 2.3, 5.0, 6.8], "optB88-vdW": [1.45, 1.45, 2.3, 5.0, 6.9], "RPBE": [-0.24, 0.0, 13.0, 13.1, 13.1], "log10_prefactor": 17.8}], "SiH3N(CH3)2*": [{"step": "SiH3N(CH3)2* → SiH2N(CH3)2* + H*", "values": "as above"}, {"step": "SiH3N(CH3)2* → N(CH3)2* + SiH3*", "rev-vdW-DF2": [0.44, 1.54, -1.8, 1.0, 2.9], "r²SCAN+rVV10": [0.49, 1.66, -3.1, -0.1, 2.0], "optB88-vdW": [0.46, 1.52, -1.7, 1.1, 3.0], "RPBE": [0.46, 1.6, -2.4, 0.4, 2.5], "bonds_at_the_saddle": "N–Si 3.22 Å", "log10_prefactor": 14.5}, {"step": "SiH3N(CH3)2* → SiH3N(CH3)2(g)", "rev-vdW-DF2": [2.26, 2.26, -4.4, -0.3, 2.5], "r²SCAN+rVV10": [2.46, 2.46, -6.5, -2.0, 1.1], "optB88-vdW": [2.1, 2.1, -2.6, 1.1, 3.8], "RPBE": [1.1, 1.1, 7.9, 9.9, 11.2], "log10_prefactor": 19.6}], "(Cp)*": [{"step": "(Cp)* → cyclo[CCHCHCHCH]* + H*", "rev-vdW-DF2": [0.0, 0.96, 4.1, 5.6, 6.7], "r²SCAN+rVV10": [0.02, 1.03, 3.4, 5.0, 6.2], "optB88-vdW": [0.1, 1.05, 3.2, 4.8, 6.0], "RPBE": [0.26, 1.08, 2.8, 4.6, 5.8], "bonds_at_the_saddle": "C–H 1.71 Å", "log10_prefactor": 14.1}]}, "the_precursor_alone": {"about": "One dose and purge of the precursor on the clean face at 400 °C, in rev-vdW-DF2's simulation.", "gases_given_off_less_taken_up_per_nm2": {"H2(g)": 6.4, "MoH2Cp2(g)": -1.6, "C2H2(g)": 0.082, "CpH(g)": 0.037}, "left_on_each_nm2": {"C2*": 3.9, "Mo(cyclo[CCHCHCHCH])*": 1.6}, "one_of_its_routes": "MoH2Cp2(g) → Mo(cyclo[CCHCHCHCH])* + 4 H2(g) + 5/2 C2*", "steps": [{"step": "MoH2Cp2(g) → MoH2Cp2*", "values": "as above"}, {"step": "MoH2Cp2* → MoH2(Cp)* + (Cp)*", "values": "as above"}, {"step": "MoH2(Cp)* → MoH(Cp)* + H*", "values": "as above"}, {"step": "MoH(Cp)* → Mo(Cp)* + H*", "values": "as above"}, {"step": "Mo(Cp)* → Mo(cyclo[CCHCHCHCH])* + H*", "values": "as above"}, {"step": "(Cp)* → cyclo[CCHCHCHCH]* + H*", "values": "as above"}, {"step": "cyclo[CCHCHCHCH]* → cyclo[CCCHCHCH]* + H*", "rev-vdW-DF2": [0.49, 1.02, 3.8, 5.5, 6.7], "r²SCAN+rVV10": [0.45, 1.04, 3.6, 5.3, 6.5], "optB88-vdW": [0.56, 1.08, 3.1, 4.9, 6.2], "RPBE": [0.44, 0.99, 4.1, 5.7, 6.9], "bonds_at_the_saddle": "C–H 1.60 Å", "log10_prefactor": 14.4}, {"step": "cyclo[CCCHCHCH]* → CCHCHCHC*", "rev-vdW-DF2": [0.19, 1.06, 2.3, 4.2, 5.6], "r²SCAN+rVV10": [0.29, 1.19, 1.0, 3.1, 4.6], "optB88-vdW": [0.17, 1.06, 2.4, 4.3, 5.6], "RPBE": [0.34, 1.11, 1.9, 3.8, 5.2], "bonds_at_the_saddle": "C–C 2.14 Å", "log10_prefactor": 13.6}, {"step": "CCHCHCHC* → CHCHC* + CHC*", "rev-vdW-DF2": [-0.06, 1.21, 0.4, 2.5, 4.0], "r²SCAN+rVV10": [-0.15, 1.17, 0.9, 2.9, 4.4], "optB88-vdW": [0.03, 1.3, -0.5, 1.8, 3.4], "RPBE": [0.22, 1.43, -1.9, 0.6, 2.4], "bonds_at_the_saddle": "C–C 2.14 Å", "log10_prefactor": 13.2}, {"step": "CHCHC* → CHC* + CH*", "rev-vdW-DF2": [0.94, 1.69, -3.6, -0.6, 1.5], "r²SCAN+rVV10": [1.03, 1.84, -5.2, -1.9, 0.4], "optB88-vdW": [0.99, 1.7, -3.8, -0.7, 1.4], "RPBE": [1.08, 1.73, -4.1, -1.0, 1.2], "bonds_at_the_saddle": "C–C 2.08 Å", "log10_prefactor": 14.2}, {"step": "CHC* → C2* + H*", "times": "2", "rev-vdW-DF2": [0.51, 0.95, 4.4, 6.0, 7.1], "r²SCAN+rVV10": [0.48, 0.99, 4.0, 5.6, 6.8], "optB88-vdW": [0.56, 0.98, 4.1, 5.7, 6.9], "RPBE": [0.61, 1.02, 3.7, 5.4, 6.6], "bonds_at_the_saddle": "C–H 1.53 Å", "log10_prefactor": 14.3}, {"step": "CH* → C* + H*", "rev-vdW-DF2": [1.02, 1.3, 0.4, 2.7, 4.3], "r²SCAN+rVV10": [1.06, 1.41, -0.7, 1.7, 3.4], "optB88-vdW": [1.1, 1.34, 0.0, 2.3, 3.9], "RPBE": [1.14, 1.41, -0.7, 1.8, 3.5], "bonds_at_the_saddle": "C–H 1.61 Å", "log10_prefactor": 14.1}, {"step": "2 C* → C2*", "times": "1/2", "rev-vdW-DF2": [-1.4, 0.31, 9.8, 10.4, 10.8], "r²SCAN+rVV10": [-1.55, 0.33, 9.6, 10.2, 10.6], "optB88-vdW": [-1.43, 0.35, 9.4, 10.0, 10.5], "RPBE": [-1.37, 0.29, 10.0, 10.5, 10.9], "bonds_at_the_saddle": "C–C 2.10 Å", "log10_prefactor": 13.1}, {"step": "2 H* → H2*", "times": "4", "values": "as above"}, {"step": "H2* → H2(g)", "times": "4", "values": "as above"}]}, "by_thermodynamics": {"about": "Each reactant's most favourable overall reaction by itself or with the film, whatever its rate, among the calculated solids and this network's gases, by rev-vdW-DF2's free energy at 300 °C.", "MoH2Cp2": {"reaction": "57/4 Mo3Si(s) + MoH2Cp2(g) → 19/4 Mo5Si3(s) + 10 Mo2C(s) + 6 H2(g)", "electronic energy, and free energy at 200, 300 and 400 °C with each gas at 1 bar, in eV": {"rev-vdW-DF2": [-3.91, -8.16, -8.78, -9.41], "r²SCAN+rVV10": [-2.19, -6.44, -7.05, -7.68], "optB88-vdW": [-3.9, -8.15, -8.76, -9.39], "RPBE": [-1.16, -5.41, -6.03, -6.66]}, "agreement": "The functionals agree on the sign at 300 °C, where they differ by up to 2.75 eV, or 36% of its mean size."}, "SiH3N(CH3)2": {"reaction": "53/16 Mo3Si(s) + SiH3N(CH3)2(g) → 19/16 Mo5Si3(s) + 1/4 Si3N4(s) + 2 Mo2C(s) + 9/2 H2(g)", "electronic energy, and free energy at 200, 300 and 400 °C with each gas at 1 bar, in eV": {"rev-vdW-DF2": [-1.66, -4.09, -4.44, -4.81], "r²SCAN+rVV10": [-1.33, -3.76, -4.12, -4.48], "optB88-vdW": [-1.66, -4.09, -4.44, -4.81], "RPBE": [-0.62, -3.06, -3.41, -3.78]}, "agreement": "The functionals agree on the sign at 300 °C, where they differ by up to 1.03 eV, or 25% of its mean size."}}, "decomposition_in_the_gas": {"method": "Single points in Gaussian bases in our DFT code, on PBE0-D3(BJ) structures, for the single steps that a search with the learned potential OrbMol-v2 found likeliest. Saddles have transition-state theory's rates, and bonds that break without one a ceiling, from rejoining at every collision. The rates are for 10 Pa of the vapour in 100 Pa of N2, and are forward ones alone, so less is lost where the products rejoin. Surfaces, chains and routes of several steps aren't counted, and can be far faster. Against 5 measured rates of silanes' and aluminium alkyls' eliminations at high pressure, the rates were off by a mean factor of 18.1 in ωB97M-V, 19.8 in PBE0-D3(BJ) and 86.0 in r²SCAN-D4. As free-energy barriers, in ωB97M-V, 8 differences between them of over 0.2 eV (0.68 on average) were 29% off, and 100% had the right sign. So ωB97M-V missed our pass mark (tenfold, with differences under 50% off and 85% right in sign). No transition metal's rate was checked, nor the slowing at low pressure. These rates aren't in the simulation.", "MoH2Cp2": {"fastest_at_400_°C": "MoH2Cp2 → MoCp2 + H2", "doubts": ["Some of these results are doubtful; see the notes after them."], "log10 of a ceiling on the calculated channels' forward rate per second at 200, 300 and 400 °C": {"ωB97M-V": [-1.3, 1.6, 3.7], "PBE0-D3(BJ)": [-1.9, 1.2, 3.3], "r²SCAN-D4": [-2.4, 0.8, 3.0], "ωB97M(2)": [-4.0, -0.6, 1.8]}, "notes_on_the_results": {"doubts": ["The fastest channel, MoH2Cp2 → MoCp2 + H2, needs a change of spin, so its real rate may be lower by many powers of ten.", "CCSD(T)'s barrier of MoH2Cp2 → MoCp2 + H2 isn't given, as its restricted orbitals can't hold opposed spins."]}}, "SiH3N(CH3)2": {"fastest_at_400_°C": "SiH3N(CH3)2 → SiHN(CH3)2 + H2", "log10 of the calculated channels' forward rate per second at 200, 300 and 400 °C": {"ωB97M-V": [-14.8, -9.8, -6.3], "PBE0-D3(BJ)": [-13.4, -8.7, -5.3], "r²SCAN-D4": [-12.9, -8.3, -4.9], "ωB97M(2)": [-15.8, -10.6, -7.0], "CCSD(T)": [-15.0, -10.0, -6.5]}}}}, "simulated_growth": {"about": "Simulated every 25 °C. Growth is the metal's atoms a nm² in the last cycle, and counts from 0.15. It's unlimited, as in chemical vapour deposition, if it's over 30 or if a dose of the precursor by itself still deposits over a quarter as much after 200 to 1,900 s of it, on the shared steps, which lack any traps or routes that this cycle's add. That deposit may then still be changing, by tenfold or more. What one reactant deposits otherwise is named at about that share, and etching is a net loss of the metal. Such rates assume an endless supply of gas. Self-limited growth needn't be saturated, since the cycle may clear the residues that stop a reactant by itself. A window is where growth is self-limited, the metal's share of the deposit is within 9 at.% of the film's, the precursor doesn't go on depositing with its residues, and no foreign solid is named. One is named only if it's favoured at the end of every dose (in unlimited growth, of the precursor's), among the elements and the incomplete set of compounds, nearly all binary, that were calculated. The face also has to hold over one atom a nm² of each of its foreign elements, even if only in whole ligands, so a solid may be favoured within a window too. Of several, the one that gains most for each of its atoms is named, though another may be more stable. All four functionals put every checked deposition from a halide, a carbonyl or RuO4 too far uphill, by about half of its enthalpy's mean size, so a lack of growth, or etching, may be false even where they agree.", "doubt": "Any metal from the precursor by itself grows at this compound face's rates, though it would soon cover the face, so such growth may be false. The precursor's carbon has no sink in the model's main runs, so any that stays shuts the face, and limits the growth by assumption. A lack of deposition by the precursor alone, or a window's upper end, is therefore no sign that it's stable. In the other limit, if its carbon can also become graphite with no barrier, which may be too easy, the precursor alone first goes on depositing at 500 °C in rev-vdW-DF2. Only bare C atoms and chains become graphite, so any other fragments can jam the face, and delay that by over 100 K.", "rev-vdW-DF2": {"outcomes": {"50 to 150 °C": "no growth of Mo3Si, with solid SiC favoured", "175 to 650 °C": "no growth of Mo3Si, with solid C favoured"}, "°C": [100, 150, 200, 250, 300, 350, 400], "Mo in a cycle": [0, 0, 0, 0, 0, 0, 0], "Si in a cycle": [0, 0, 0, 0, 0, 0, 0], "Mo from the precursor alone, with no sink for its carbon": [0, 0, 0, 0, 0, 0, 0], "Mo from the precursor alone, if its residues can form solids, and its carbon graphite, with no barrier": [0, 0, 0, 0, 0, 0, 0], "still_changing_in_the_last_cycle": "450 to 475 °C", "C left in broken ligands by its first dose": [6.8, 6.7, 7.8, 9.1, 13, 17, 16], "at_400_°C_where_the_cycles_give_no_growth": {"left_on_each_nm2": {"Si*": 17, "C2*": 4.1, "Mo(cyclo[CCHCHCHCH])*": 1.8}, "most_limiting_step": "Mo(cyclo[CCHCHCHCH])* → Mo* + cyclo[CCHCHCHCH]*, in the dose and purge of SiH3N(CH3)2. Its barrier on the bare face is 2.49 eV. Made ten times faster both ways, it raises the growth a few cycles later from 0.0013 to 0.012, the most of 4 tried that pile up no residue. Over the last 20 of 200 more cycles the mean growth is 0.0036 with that haste, and 0.0011 without. It makes a bare adatom, which real growth may not need."}}, "r²SCAN+rVV10": {"outcomes": {"50 °C": "no growth of Mo3Si", "75 to 175 °C": "no growth of Mo3Si, with solid SiC favoured", "200 to 325 °C": "no growth of Mo3Si, with solid C favoured", "350 to 650 °C": "no growth of Mo3Si, with solid SiC favoured"}, "°C": [100, 150, 200, 250, 300, 350, 400], "Mo in a cycle": [0, 0, 0, 0, 0, 0, 0], "Si in a cycle": [0, 0, 0, 0, 0, 0, 0], "Mo from the precursor alone, with no sink for its carbon": [0, 0, 0, 0, 0, 0, 0], "Mo from the precursor alone, if its residues can form solids, and its carbon graphite, with no barrier": [0, 0, 0, 0, 0, 0, 0], "still_changing_in_the_last_cycle": "500 to 525 °C", "C left in broken ligands by its first dose": [8.8, 8.6, 8.8, 9.4, 11, 16, 17], "at_400_°C_where_the_cycles_give_no_growth": {"left_on_each_nm2": {"Si*": 18, "C2*": 3.9, "Mo(cyclo[CCHCHCHCH])*": 1.9}, "most_limiting_step": "Mo(cyclo[CCHCHCHCH])* → Mo* + cyclo[CCHCHCHCH]*, in the dose and purge of SiH3N(CH3)2. Its barrier on the bare face is 2.69 eV. Made ten times faster both ways, it raises the growth a few cycles later from 4.6e-05 to 0.00046, the most of 19 tried that pile up no residue. Over the last 20 of 200 more cycles the mean growth is 0.00044 with that haste, and 4.6e-05 without. It makes a bare adatom, which real growth may not need."}}, "optB88-vdW": {"outcomes": {"50 to 175 °C": "no growth of Mo3Si, with solid SiC favoured", "200 to 400 °C": "no growth of Mo3Si, with solid C favoured", "425 to 575 °C": "no growth of Mo3Si, with solid SiC favoured", "600 to 650 °C": "self-limited growth, off the film's composition, with solid SiC favoured; the precursor by itself deposits more if its residues can form MoC"}, "°C": [100, 150, 200, 250, 300, 350, 400], "Mo in a cycle": [0, 0, 0, 0, 0, 0, 0.0098], "Si in a cycle": [0, 0, 0, 0, 0, 0, 0.02], "Mo from the precursor alone, with no sink for its carbon": [0, 0, 0, 0, 0, 0, 0], "Mo from the precursor alone, if its residues can form solids, and its carbon graphite, with no barrier": [0, 0, 0, 0, 0, 0, 0], "still_changing_in_the_last_cycle": "450 °C", "C left in broken ligands by its first dose": [2.3, 2.7, 3.6, 5.6, 8.5, 15, 16], "at_400_°C_where_the_cycles_give_no_growth": {"left_on_each_nm2": {"Si*": 16, "C2*": 2.4, "Mo(cyclo[CCHCHCHCH])*": 2.4}, "most_limiting_step": "None was confirmed. Making Mo(cyclo[CCHCHCHCH])* → Mo* + cyclo[CCHCHCHCH]* ten times faster both ways raises the growth a few cycles later from 0.0098 to 0.076, the most of 20 tried that pile up no residue, but that gain fades. Over the last 20 of 200 more cycles the mean growth is 0.015 with that haste, and 0.0097 without. No other step was followed so long."}}, "RPBE": {"outcomes": {"50 to 100 °C": "no growth of Mo3Si", "125 °C": "no growth of Mo3Si, with solid SiC favoured", "150 to 650 °C": "no growth of Mo3Si, with solid C favoured"}, "°C": [100, 150, 200, 250, 300, 350, 400], "Mo in a cycle": [0, 0, 0, 0, 0, 0, 0], "Si in a cycle": [0, 0, 0, 0, 0, 0, 0.0066], "Mo from the precursor alone, with no sink for its carbon": [0, 0, 0, 0, 0, 0, 0], "Mo from the precursor alone, if its residues can form solids, and its carbon graphite, with no barrier": [0, 0, 0, 0, 0, 0, 0], "C left in broken ligands by its first dose": [0, 0.01, 0.021, 0.037, 0.063, 0.12, 0.27], "at_400_°C_where_the_cycles_give_no_growth": {"left_on_each_nm2": {"Si*": 12, "Mo(cyclo[CCHCHCHCH])*": 1.3, "C2*": 0.74}, "most_limiting_step": "Mo(cyclo[CCHCHCHCH])* → Mo* + cyclo[CCHCHCHCH]*, in the dose and purge of SiH3N(CH3)2. Its barrier on the bare face is 2.42 eV. Made ten times faster both ways, it raises the growth a few cycles later from 0.0035 to 0.029, the most of 2 tried that pile up no residue. Over the last 20 of 200 more cycles the mean growth is 0.013 with that haste, and 0.0055 without. It makes a bare adatom, which real growth may not need."}}, "rev-vdW-DF2, if every adsorbate crowds every other": {"50 to 200 °C": "no growth of Mo3Si, with solid SiC favoured", "225 to 300 °C": "no growth of Mo3Si, with solid C favoured", "325 to 450 °C": "no growth of Mo3Si, with solid SiC favoured", "475 to 550 °C": "no growth of Mo3Si", "575 to 625 °C": "no growth of Mo3Si; the precursor by itself deposits more if its residues can form MoC", "650 °C": "no growth of Mo3Si"}}, "one_simulated_cycle": {"about": "Cycle 100 of rev-vdW-DF2's simulation at 400 °C, on each nm². Only the largest amounts are given.", "doses": [{"dose": "MoH2Cp2", "gases_given_off_less_taken_up": {}, "left_after_its_purge": {"Si*": 17, "C2*": 4.1, "Mo(cyclo[CCHCHCHCH])*": 1.8}, "change_in_solids": {}}, {"dose": "SiH3N(CH3)2", "gases_given_off_less_taken_up": {"H2(g)": 0.0093}, "left_after_its_purge": {"Si*": 17, "C2*": 4.1, "Mo(cyclo[CCHCHCHCH])*": 1.8}, "change_in_solids": {}}]}, "simulated_window_up_to_400_°C": {"rev-vdW-DF2": "none", "r²SCAN+rVV10": "none", "optB88-vdW": "none", "RPBE": "none", "agreement": "No functional has one.", "rev-vdW-DF2, if every adsorbate crowds every other": "none"}}